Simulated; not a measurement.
{"formula": "Hf", "space_group": "P6_3/mmc", "property": "the thermal expansion, the Grüneisen parameter, and the volume and bulk modulus when warm", "method": {"name": "quasi-harmonic phonons, starting from the crystal as relaxed in r²SCAN", "program": "The DFT code; the learned potential PET-OMAD; the learned potential PET-MAD; the learned potential PET-OMat", "settings": {"functional": "PBEsol", "axes": false}, "run_in": "PBEsol", "by_quantity": ["bulk modulus: PBEsol, Reuss's bound at 300 K, on the crystal relaxed again in that", "Grüneisen parameter: PBEsol, quasi-harmonic to first order, at 300 K, on the crystal relaxed again in that", "heat capacity: PBEsol, quasi-harmonic to first order, at constant pressure, with the electrons' part, if any, at 300 K, on the crystal relaxed again in that", "linear thermal expansion: PBEsol, quasi-harmonic to first order, at 300 K, on the crystal relaxed again in that; a mean over directions", "mean linear thermal expansion: PBEsol, quasi-harmonic to first order, on the crystal relaxed again in that; a mean over directions"], "in_general": "Phonons at a few wavevectors are calculated with the crystal pulled and pushed, after relaxing it in the chosen functional. Grüneisen's relation gives the expansion, at the volume of 0 K. Further anharmonicity and magnetic disorder are left out. For 50 simple crystals at 300 K, PBEsol and r²SCAN were typically 5–10% off measurement, and one time in ten a quarter off (Adachi, 2009; Corruccini and Gniewek, 1961; others). The DFT code gives the forces and stresses. Our own scripts take the compliance and the phonons by finite differences, and sum over the modes. Learned potentials, on structures that they relaxed, usually guide the choice of wavevectors and swelling.", "caveats": ["Learned potentials only chose its wavevectors and screened its stability.", "This first-order formula was chosen here over the full quasi-harmonic one because it matched measured expansions better, and this crystal may have been among those compared."]}, "values": {"mean_linear_thermal_expansion_at_300_K_by_PBEsol_in_10⁻⁶/K": 6.6, "mean_linear_thermal_expansion_from_300_to_1000_K_by_PBEsol_in_10⁻⁶/K": 6.8, "mean_Grüneisen_parameter_at_300_K_by_PBEsol": 1.17, "thermal_pressure_coefficient_at_300_K_by_PBEsol_in_MPa/K": 2.24, "Reuss_bulk_modulus_at_300_K_by_PBEsol_in_GPa": "111.1 (and 113.0 at 0 K without vibrations)", "heat_capacity_at_constant_pressure_at_300_K_by_PBEsol_in_J/(K·mol_of_atoms)": 25.2, "volume_at_300_K_with_vibrations_by_PBEsol_in_Å³_per_atom": "21.74 (and 21.60 without them)", "mean_linear_thermal_expansion_at_300_K_in_the_full_quasi-harmonic_approximation_by_PBEsol_in_10⁻⁶/K": 6.8, "share_of_the_positive_part_of_the_expansion_at_300_K_that_modes_with_a_negative_Grüneisen_parameter_cancel_by_PBEsol_in_%": 0}, "structure": {"cell": {"a": 3.198, "c": 5.047}, "sites": [["Hf", "2c", "1/3", "2/3", 0.25]], "relaxed_in": "r²SCAN", "starting_structure": "a measured one from the Crystallography Open Database"}, "notes_on_the_results": {"notes": ["Thermal expansion, quasi-harmonic to first order, in the DFT code with PBEsol, after relaxing the crystal again in that method, to 21.60 Å³ per atom. The phonons are frozen waves at 2 special wavevectors, in supercells of up to 8 atoms, with the crystal pulled and pushed by up to 0.8%. The wavevectors were chosen by the learned potentials PET-OMAD and PET-MAD, which give 8.2 and 6.6 × 10⁻⁶/K for the mean coefficient, on structures that the potentials relaxed and DFT didn't. In our tests such a set typically missed a denser one's mean coefficient by 1%, and one time in ten by 4%.", "At 300 K the mean linear coefficient is 6.6 × 10⁻⁶/K. The mean coefficient is 5.5 at 100 K, 6.4 at 200 K, 6.7 at 400 K, 6.8 at 500 K, 6.9 at 700 K, 7.0 at 1000 K and 7.1 at 1300 K, and averages 6.8 from 300 to 1000 K. The modes and the stiffness are kept as at 0 K, so a real crystal's coefficient usually rises further when hot.", "At 300 K the coefficient is the mean Grüneisen parameter, 1.17, times the heat capacity, 1.92 J/(K cm³), over three times the bulk modulus, 112.6 GPa by Reuss's bound, all at the volume that zero-point motion gives at 0 K. The first two multiply to the thermal pressure coefficient, by which the pressure rises at fixed volume: 2.24 MPa/K. The full quasi-harmonic approximation, which lets the crystal soften as it swells and here, as a simplification, takes each frequency as a straight line in the strain, gives 6.8 × 10⁻⁶/K, which is no surer.", "The lowest third of the modes, at 69 cm⁻¹ on average, have a Grüneisen parameter of 0.86, and add 1.6 × 10⁻⁶/K to the mean coefficient. For the middle third (107 cm⁻¹) those are 1.13 and 2.1, and for the highest (132 cm⁻¹) 1.56 and 2.9. In our test, a finer set of wavevectors typically moved such a parameter by under 0.1, but by up to 0.4, and a frequency by up to 6%. The electrons add 0.1 × 10⁻⁶/K to the mean coefficient. No mode at these wavevectors has a negative Grüneisen parameter.", "Zero-point motion changes the static crystal's volume by +0.16%, and warming to 300 K by a further +0.46%, which makes 21.74 Å³ per atom. That takes the bulk modulus from the static crystal's 113.0 GPa to 111.1. The heat capacity at 300 K is 25.0 J/(K·mol of atoms) at constant volume, and 25.2 at constant pressure. Of each, 0.6 is the electrons'.", "The calculated modes' frequencies follow, in cm⁻¹ at the volume of 0 K, with each one's Grüneisen parameter under an even pressure in brackets. At q = (1/4, 0, 1/4), which stands for 50.0% of the zone: 58 (0.54), 66 (0.68), 96 (0.63), 102 (1.41), 111 (1.25), 128 (1.67). At q = (1/4, 1/4, 1/4), which stands for 50.0% of the zone: 68 (0.91), 84 (1.30), 117 (1.25), 125 (1.40), 134 (1.69), 139 (1.49). Here q is in the reciprocal axes of the conventional cell.", "In DFT the crystal is stable at the wavevectors that were calculated, near the volume that zero-point motion gives it, and hasn't been tested elsewhere. The electrons are smeared by 0.25 eV, which can hide an instability that comes from states near the Fermi level. The crystal is stable throughout the zone in the learned potentials PET-OMAD, PET-MAD and PET-OMat, on structures that the potentials relaxed and DFT didn't. Left out are defects, melting and other changes of phase, and any anharmonicity beyond the modes' shift with strain."], "on_the_method": {"caveats": ["The wavevectors were chosen by the learned potentials PET-OMAD and PET-MAD, which give 8.2 and 6.6 × 10⁻⁶/K for the mean coefficient, on structures that the potentials relaxed and DFT didn't. In our tests such a set typically missed a denser one's mean coefficient by 1%, and one time in ten by 4%.", "For the middle third (107 cm⁻¹) those are 1.13 and 2.1, and for the highest (132 cm⁻¹) 1.56 and 2.9. In our test, a finer set of wavevectors typically moved such a parameter by under 0.1, but by up to 0.4, and a frequency by up to 6%."]}}, "run_times": {"this_calculation": ["PBEsol single point, 17 runs: from 1 s (2 atoms, 245 k-points) to 32 s (8 atoms, 198 k-points) on 4 vCPUs (AMD EPYC), summing to 4.5 min.", "PBEsol relaxation, 2 runs (2 atoms, 5 steps): 20 s (5,733 k-points) and 21 s (2,560 k-points) on 4 vCPUs.", "The learned potential PET-OMAD, relaxation, and quasi-harmonic phonons in supercells (2-atom unit cell): 18 s on 4 vCPUs (AMD EPYC).", "The learned potential PET-MAD, relaxation, and quasi-harmonic phonons in supercells (2-atom unit cell): 26 s on 4 vCPUs (AMD EPYC).", "The learned potential PET-OMat, relaxation, and quasi-harmonic phonons in supercells (2-atom unit cell): 20 s on 4 vCPUs (AMD EPYC).", "Together these used 25 vCPU-minutes."]}}